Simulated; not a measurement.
{"formula": "SrAg4Ga2", "space_group": "Cmmm", "property": "relaxed structure and formation energy", "method": {"name": "r²SCAN", "program": "dft", "known_error": "On alloys and other crystals with few anions or none in our tests, it missed measured formation enthalpies by 0.05 eV per atom and volumes by 1.5% on average. Its competing phases and elements may have used any of our builds. Put on one zero, their energies agreed within 0.13 meV per atom in nine of ten, but about one magnetic run in fifty ended in another state."}, "notes": ["A learned potential took the relaxation's first steps, and DFT finished it. No distortion of lower symmetry was looked for, except any that an order of spins or orbitals brings, so the crystal may be unstable against one.", "The hull is built from a list of measured and predicted phases of these elements, in the same method. Most of those were relaxed by a learned potential and then loosely by DFT, which in a few left the potential's cell as it was.", "In our tests the cohesive energies of 22 transition metals missed by 0.4 eV per atom on average, and a compound carries its elements' errors in proportion.", "The states at the Fermi level are averaged over about 0.1 eV.", "A label such as Ag1 counts that element's sites, in the structure's order.", "The formation energy is relative to fcc Sr (ferromagnetic in r²SCAN, unlike the real metal; the moments lower that metal by about 8 meV per Sr atom), fcc Ag and α-Ga.", "Our list of phases has no other structure of this formula, so none was compared."], "structure": {"cell": {"a": 4.563, "b": 13.783, "c": 4.575}, "sites": [["Sr", "2a", 0, 0, 0], ["Ag", "4i", 0, 0.314, 0], ["Ag", "4j", 0, 0.187, 0.5], ["Ga", "4j", 0, 0.4074, 0.5]], "relaxed_in": "r²SCAN", "before_relaxation": {"source": "a calculated one from the Alexandria database", "space_group": "Cmmm", "cell": {"a": 4.576, "b": 14.124, "c": 4.581}, "sites": [["Sr", "2a", 0, 0, 0], ["Ag", "4i", 0, 0.3152, 0], ["Ag", "4j", 0, 0.1858, 0.5], ["Ga", "4j", 0, 0.4088, 0.5]]}}, "values": {"formation_energy_eV_per_atom": -0.238, "energy_above_hull_meV_per_atom": 20, "cohesive_energy_eV_per_atom": 2.95, "band_gap_eV": 0.0, "states_at_fermi_level_per_eV_per_atom": 0.37, "unenhanced_sommerfeld_coefficient_mJ_per_K2_per_mol_of_atoms": 0.88, "density_g_per_cm3": 7.6, "volume_Å3_per_atom": 20.56, "magnetic_order": "none", "dimensions_of_bonding": 3, "is_polar": false, "nearest_neighbours_Å": {"Ga–Ga": 2.55, "Ag–Ga": 2.63, "Sr–Ag": 3.43}, "neighbours": {"Sr": "8 Ag (4 at 3.43 and 4 at 3.45 Å) and 8 Ga at 3.47 Å", "Ag1": "2 Ga at 2.63 Å, 8 Ag (4 at 2.88 and 4 at 3.23 Å) and 2 Sr at 3.43 Å [distorted cuboctahedron]", "Ag2": "3 Ga (2 at 2.63 and 1 at 3.04 Å), 8 Ag (2 at 2.87, 2 at 2.88 and 4 at 3.23 Å) and 2 Sr at 3.45 Å", "Ga": "1 Ga at 2.55 Å, 5 Ag (4 at 2.63 and 1 at 3.04 Å) and 4 Sr at 3.47 Å"}, "lowest_mixture_of_other_formulas": [{"formula": "Ag", "share_of_atoms": 0.571}, {"formula": "SrGa2", "space_group": "P6/mmm", "share_of_atoms": 0.429, "formation_energy_eV_per_atom": -0.602, "structure_is_from": "the Materials Project"}], "energy_above_that_mixture_meV_per_atom": 20}, "notes_on_the_results": {"notes": ["The relaxed crystal is itself among the listed phases, one from Alexandria.", "No lower state came from starting with parallel spins."]}, "run_times": {"relaxation_and_ground_state": ["The learned potential PET-MAD, first guess at the structure, which DFT may not use (7 atoms): 19 s on 4 vCPUs (AMD EPYC).", "r²SCAN single point, 5 runs (7 atoms): from 10 s (75 k-points, spin-polarised) to 22 s (648 k-points) on 4 vCPUs, summing to 78 s.", "r²SCAN relaxation, 2 runs (7 atoms): 10 s (280 k-points, 7 steps) and 11 s (648 k-points, 4 steps) on 16 vCPUs (AMD EPYC).", "r²SCAN single point with band energies (7 atoms, 288 k-points, bands at 261 k-points): 13 s on 16 vCPUs (AMD EPYC).", "Together these used 16 vCPU-minutes."]}}